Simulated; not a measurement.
{"formula": "MgSn2O2(PO4)2", "space_group": "Fdd2", "property": "effective masses", "method": {"name": "r²SCAN without spin–orbit coupling or phonons, as the bare bands' conductivity masses, averaged over each edge's carriers at 300 K", "program": "The DFT code and BoltzTraP2 26.3.1", "known_error": "We have no test on bands as narrow as its holes', whose masses depend strongly on the functional, and whose real carriers often hop as small polarons, while in our tests the electrons' masses of 12 semiconductors were 8% off HSE06's."}, "notes": ["A carrier's mass is the harmonic mean over directions.", "The distance to the next band is the least at one k-point, among the states within 0.1 eV of the edge.", "A density-of-states mass gives the effective density of states at 300 K, and can lie under the conductivity mass where a band isn't parabolic.", "The remaining notes are on the crystal's structure and ground state.", "The gap in r²SCAN is typically 20 to 30% too narrow, by our tests."], "caution": "Some of these results are doubtful; see the notes after them.", "values": {"electron_mass_mₑ": 0.45, "electron_masses_by_direction_mₑ": {"along a": 0.42, "along c": 0.46, "along b": 0.46}, "electron_density_of_states_mass_mₑ": 0.44, "effective_density_of_conduction_states_at_300_K_per_cm3": 7.3e+18, "conduction_bottom_at": "Γ", "distance_to_the_next_conduction_band_eV": 1.66, "hole_mass_mₑ": 14, "hole_masses_by_direction_mₑ": {"along b": 9.4, "along c": 12, "along a": 41}, "hole_density_of_states_mass_mₑ": 10, "effective_density_of_valence_states_at_300_K_per_cm3": 8.5e+20, "valence_top_at": "Γ", "distance_to_the_next_valence_band_eV": 0.0}, "structure": {"cell": {"a": 12.255, "b": 16.591, "c": 7.275}, "sites": [["Mg", "8a", 0, 0, 0], ["Sn", "16b", 0.1093, 0.1111, 0.3636], ["P", "16b", -0.0001, 0.2936, 0.2292], ["O", "16b", 0.0032, 0.1537, 0.5567], ["O", "16b", 0.013, 0.422, 0.7088], ["O", "16b", 0.0212, 0.348, 0.3959], ["O", "16b", 0.0955, 0.2321, 0.2148], ["O", "16b", 0.1062, 0.2559, 0.7471]], "relaxed_in": "r²SCAN", "starting_structure": "a calculated one from the Alexandria database"}, "ground_state": {"method": "r²SCAN", "program": "dft", "energy_above_hull_meV_per_atom": 93, "magnetic_order": "none"}, "notes_on_the_results": {"notes": ["A check of the slopes at some points suggests that the interpolation makes the holes about 9% too heavy."]}, "run_times": {"this_property": ["r²SCAN single point with band energies, 5 runs (30 atoms, 32 k-points): from 16 s (bands at 40 k-points) to 90 s (bands at 320 k-points) on 16 vCPUs (AMD EPYC), summing to 3.3 min.", "BoltzTraP2, band interpolation and Boltzmann transport (30 atoms, 9 bands, 159 irreducible k-points): 6 s on 4 vCPUs (AMD EPYC).", "Together these used 53 vCPU-minutes."]}}